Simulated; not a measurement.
{"property": "the formation energy and dipole of a step, from a vicinal face", "crystal": "fcc Ir", "terrace": "(100)", "step": "the step along [011]", "vicinal_face": "(5 -1 1)", "PBEsol_sizes_ang": {"terraces' width": 6.78, "step's period": 2.71, "step's height": 1.92}, "series": ["The step along [011] on Ir(100), by the terraces' width", "The step along [011] between (100) terraces, on the (5 -1 1) faces of fcc crystals, by the crystal"], "method": "Plane-wave PAW DFT in VASP 6.6.1, in r²SCAN+rVV10, PBEsol, RPBE and LDA, with the dataset Ir (made for PBE), a cutoff of 400 eV and 0.3 eV of first-order Methfessel–Paxton smearing, from which the energies are extrapolated to none. In rVV10, b is 11.95. PBEsol relaxed the atoms, keeping their symmetry, until no force passed 0.008 eV/Å, with rough real-space projectors and 36 k-points in the whole zone. Each method's energy is a single point on that structure, stretched to the method's own bulk lattice, on 192 k-points in PBEsol and as dense a mesh in the others. Each slab's energy includes a small correction for the truncation of its Ewald sum. The runs have no spin. There is no spin–orbit, zero-point or thermal term. No reconstruction was tried, though some real faces and edges have one.", "definitions": "A vicinal face is a regular staircase of terraces and steps, each one layer high. The step's energy is the face's energy less that of its terraces, for each period or length of step, so it includes the steps' interaction at this spacing. The terraces' part is read from a straight line through the energies of relaxed flat slabs of 4 to 14 layers, whose single points have 1682 k-points, at as many Ir atoms for the area projected on the terrace. That fit, and the mean that gives the terrace's work function, weight the thicker slabs more. The dipole is the fall in the work function from the flat terrace's, times the face's area for each period of step and the vacuum's permittivity, and is positive with its positive end outward. Each slab was cut from the bulk crystal with a centre of inversion, so that its two faces are alike, and no atom is held. Lengths are in Å, and atoms are listed from the outermost in. Neighbours are those within 3.25 Å as cut. An atom's move and the mean change in its distances to them are from the slab as cut. Its d centre is the mean energy of its filled d states, relative to the Fermi level.", "known_errors": "This method missed our check against 13 measured step energies, some of which are free energies at high temperature. r²SCAN+rVV10's median error was 17% (PBEsol 11%, LDA 14%, RPBE 41%), within our mark of 20%, but only 61% of clearly different pairs came in the right order, where we asked for 80%. Its eight values on Cu, Ag, Pt and Pb were all within 20%, and two on TiN(100) within 31%. On Nb(110) it was five times the measured value, whose surface probably held oxygen. Its dipoles were 28% under the measured one on Cu(111), and 76% under on Pt(111). In PBEsol tests, steps' energies on Cu(111), Cu(100), Ru(0001), Mo(110) and Ir(111) stayed within ±1.5% in slabs 16 to 24 Å thick. Al's were up to 17% higher at 18 Å than at 24 Å with a denser k-mesh and wider smearing, and their dipoles were up to 3.5 times as large, or of the other sign. From 24 to 36 Å, four of Al's then stayed within ±3%, though their dipoles still moved by 10 to 28%. One on Ir(110) varied by ±9% from 18 to 30 Å, one on Pb(100) by ±10% from 18 to 24 Å, and one on Pb(111) by ±13% from 18 to 36 Å. On wide terraces of Cu and Ag, a k-mesh 1.7 times as dense each way moved them by 1 to 3%. Relaxing in each method moved those on Cu, Ru, Mo and TiN(100) by at most 0.5%. None of 13 steps found a lower structure when shaken in a cell twice as long.", "step_energy_meV_per_period": {"r²SCAN+rVV10": 206, "PBEsol": 216, "RPBE": 144, "LDA": 229}, "step_energy_meV_per_ang": {"r²SCAN+rVV10": 75.8, "PBEsol": 79.8, "RPBE": 52.3, "LDA": 84.5}, "agreement": "The methods agree on its sign, and their range is 43% of their mean.", "changes_in_PBEsol's_energy_per_period_in_numerical_checks": {"a slab about 13 Å thick in place of 18": "+5 meV (2%)", "a k-mesh about 1.25 times as coarse each way": "+2 meV (1%)", "the two flat slabs of the nearest thicknesses in place of the line through all": "+12 meV (5%)"}, "trial_with_spin": "In r²SCAN+rVV10, on the relaxation's k-mesh and begun with 1 μB on each transition-metal atom, the thinner slab kept no moment over 0.05 μB.", "vicinal_face's_surface_energy_J_per_m2": {"r²SCAN+rVV10": 3.567, "PBEsol": 3.365, "RPBE": 2.65, "LDA": 3.515}, "vicinal_face's_work_function_eV": {"r²SCAN+rVV10": 5.48, "PBEsol": 5.46, "RPBE": 5.2, "LDA": 5.69}, "step_dipole_debye_per_period": {"r²SCAN+rVV10": 0.124, "PBEsol": 0.111, "RPBE": 0.106, "LDA": 0.108}, "change_in_PBEsol's_dipole_on_the_thinner_slab": "-0.006 debye (5%)", "in_PBEsol": {"missing_neighbours_per_period_beyond_the_terraces'": 1.0, "estimate_from_the_terrace's_energy_and_square_roots_of_neighbour_counts_meV_per_period": 398, "fall_in_the_step's_energy_by_relaxation_meV_per_period": 100, "slab": {"face": "(5 -1 1)", "atoms": {"Ir": 23}, "thickness_in_the_terrace's_layers": 9.2, "cell_ang": [[2.712, 0.0, 0.0], [1.356, 7.046, 0.0], [0.0, 0.0, 28.2]], "upper_face's_atoms_that_lack_neighbours": ["Ir at 2.71 0.52 22.04; 7 neighbours; moved by +0.00 +0.00 -0.18; bonds -2.3%; d centre -2.86 eV", "Ir at 1.36 4.98 21.37; 8 neighbours; moved by +0.00 +0.02 -0.11; bonds -1.7%; d centre -3.02 eV", "Ir at 1.36 2.38 20.81; 10 neighbours; moved by +0.00 +0.03 +0.07; bonds -0.3%; d centre -3.37 eV"]}}, "terrace's_surface_energy_J_per_m2": {"r²SCAN+rVV10": 3.528, "PBEsol": 3.308, "RPBE": 2.632, "LDA": 3.453}, "terrace's_work_function_eV": {"r²SCAN+rVV10": 5.72, "PBEsol": 5.68, "RPBE": 5.4, "LDA": 5.91}, "bulk_lattices_ang": {"r²SCAN+rVV10": {"a": 3.848}, "PBEsol": {"a": 3.835}, "RPBE": {"a": 3.888}, "LDA": {"a": 3.826}}, "run_times": ["r²SCAN+rVV10 fit of a bulk lattice, in VASP (1 atoms): 113 s on 16 vCPUs (AMD EPYC).", "PBEsol fit of a bulk lattice, in VASP (1 atoms): 34 s on 16 vCPUs (AMD EPYC).", "RPBE fit of a bulk lattice, in VASP (1 atoms): 33 s on 16 vCPUs (AMD EPYC).", "LDA fit of a bulk lattice, in VASP (1 atoms): 56 s on 16 vCPUs (AMD EPYC).", "PBEsol relaxation of a slab, in VASP, 13 runs (4 to 23 atoms): 52 to 1,375 s each on 16 vCPUs (AMD EPYC, Intel Xeon).", "r²SCAN+rVV10 single point of a slab, in VASP, 15 runs (4 to 23 atoms): 196 to 3,228 s each on 16 vCPUs (AMD EPYC, Intel Xeon).", "PBEsol single point of a slab, in VASP, 22 runs (4 to 23 atoms): 46 to 1,279 s each on 16 vCPUs (AMD EPYC, Intel Xeon).", "RPBE single point of a slab, in VASP, 14 runs (4 to 23 atoms): 70 to 662 s each on 16 vCPUs (AMD EPYC, Intel Xeon).", "LDA single point of a slab, in VASP, 18 runs (4 to 23 atoms): 51 to 908 s each on 16 vCPUs (AMD EPYC, Intel Xeon)."]}